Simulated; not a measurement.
{"material": "amorphous Hf₅₅Al₄₅ oxide", "family": "amorphous high-κ oxides", "design": {"base": "Al", "second": "Hf", "second_percent": 55, "third": null, "third_percent": 0, "fourth": null, "fourth_percent": 0, "nitrogen": 0}, "nominal_atomic_percent": {"Al": 16.22, "Hf": 19.82, "O": 63.96}, "method": "One cell of this glass, which learned potentials quenched from the melt and DFT then relaxed. One cell's values scatter about the glass's. Springs kept the hot anions from pairing. So fast a quench leaves more disorder than a real glass has, and the composition may really crystallise or unmix. VASP then calculated the cells in r²SCAN+rVV10 at one k-point, without spin. A cell counts as relaxed if no force is over 0.15 eV/Å. A learned potential proposes how the ions follow a strain or a field, and directions in which it slides are pinned. That can leave one cell's modulus a fifth too high. The moduli are Voigt's averages, an upper bound. Neighbours are counted within 1.32 times the cation's usual distance to its three nearest anions, and their means are over the cations. The mean bond length averages each kind of bond's median. The formation energy is from the elements' crystals and molecules, whose runs had their own cutoff and k-meshes, with no correction. The electrons' responses are plain r²SCAN's. The spectrum is of independent electrons on a finer mesh, with the empty bands raised by HSE06's shift. Tauc's line is fitted where α is 30,000 to 200,000 per cm, and no gap is given where it ends well below the cells' lowest transitions. The index is at 633 nm, from ε∞ in a finite field, with that spectrum's dispersion.", "check_against_measurements": {"summary": "Against measurements on dense films and bulk glasses of oxides and oxynitrides, this method's mean error, and its root-mean-square error in a change, were: density 1% low and 5% (45 cases); Young's modulus 18% low and 21% (29 cases); index 1% high and 3% (34 cases); dielectric constant κ 3% low and 37% (76 cases); Tauc gap 13% low and 23% (31 cases, and 1 with no value). Over amorphous materials of all sorts, they were 1% high and 2% for 50 bond lengths, and 1% high and 13% for 53 coordination numbers. No formation energy or thermal conductivity was compared.", "properties": {"density": {"bar": "met", "least_change_taken_as_resolved": "12%"}, "Young's modulus": {"bar": "missed, with an error in a change of 21% (23% among films), against a bar of 11% and 64% for predicting no change", "least_change_taken_as_resolved": "26%"}, "refractive index": {"bar": "missed, with an error in a change of 4.1% among films, against a bar of 3.5% and 19% for predicting no change", "least_change_taken_as_resolved": "7%"}, "dielectric constant κ": {"bar": "missed, with an error in a change of 37% (45% among films), against a bar of 15% and 90% for predicting no change", "least_change_taken_as_resolved": "57%"}, "Tauc gap": {"bar": "missed, with an error in a change of 23%, against a bar of 9% and 39% for predicting no change", "least_change_taken_as_resolved": "26%"}, "mean bond length": {"bar": "missed, with an error in a change of 2.7% among films, against a bar of 2% and 22% for predicting no change", "least_change_taken_as_resolved": "4%"}, "mean coordination number": {"bar": "missed, with an error in a change of 13% (15% among films), against a bar of 10% and 69% for predicting no change", "least_change_taken_as_resolved": "17%"}}}, "atoms_in_the_cell": {"Al": 16, "Hf": 19, "O": 62}, "density_g_per_cm3": 7.297, "youngs_modulus_gpa": 175.206, "mean_coordination": 5.714, "mean_bond_length_angstrom": 1.999, "formation_energy_ev_per_atom": -3.507, "bulk_modulus_gpa": 162.11, "shear_modulus_gpa": 66.373, "failures": [], "structure_from_the_learned_potential": {"cubic_cell_side_angstrom": 10.324, "positions_angstrom": {"Al": [[5.332, 7.816, 5.796], [9.213, 9.659, 3.46], [8.003, 3.002, 6.342], [1.957, 2.885, 2.141], [9.129, 4.707, 0.978], [8.291, 7.604, 5.04], [1.2, 0.926, 4.412], [0.195, 1.705, 8.864], [0.46, 3.554, 6.059], [7.0, 8.914, 0.504], [4.806, 1.721, 2.06], [4.414, 5.145, 7.409], [8.984, 1.336, 1.123], [5.943, 5.203, 10.136], [8.638, 3.856, 8.784], [3.731, 9.272, 3.192]], "Hf": [[1.696, 9.032, 7.924], [7.341, 6.871, 8.421], [6.845, 1.471, 9.302], [10.19, 7.975, 0.228], [5.989, 6.689, 3.036], [4.063, 7.929, 0.123], [5.008, 3.647, 4.412], [2.714, 6.638, 4.929], [1.592, 0.043, 1.447], [3.3, 2.008, 6.793], [6.282, 0.54, 4.505], [3.081, 5.352, 1.931], [1.496, 5.146, 9.363], [0.054, 6.025, 3.434], [4.993, 9.75, 7.878], [7.964, 3.432, 3.432], [3.693, 2.795, 9.878], [8.766, 10.153, 6.58], [10.295, 6.37, 6.785]], "O": [[1.621, 2.238, 5.581], [6.049, 7.961, 7.455], [4.039, 3.889, 6.246], [2.178, 3.823, 0.57], [7.198, 3.058, 7.961], [7.792, 9.369, 4.777], [3.968, 5.377, 3.906], [10.184, 9.321, 1.803], [9.341, 3.375, 4.985], [9.463, 7.895, 3.702], [9.155, 6.053, 5.193], [2.566, 6.473, 0.209], [2.007, 2.156, 8.558], [5.482, 9.473, 9.931], [7.679, 4.857, 10.191], [3.683, 3.028, 2.824], [3.551, 8.354, 8.516], [6.63, 6.988, 4.944], [0.053, 0.084, 7.881], [0.339, 1.21, 0.312], [4.453, 6.86, 1.827], [0.96, 1.632, 2.809], [1.331, 4.447, 2.735], [5.496, 2.068, 0.436], [10.216, 6.247, 1.119], [8.658, 5.46, 7.79], [1.151, 5.344, 5.167], [2.269, 10.058, 3.674], [6.191, 2.25, 3.228], [6.825, 3.824, 5.284], [8.81, 3.04, 1.622], [6.3, 4.735, 2.944], [8.77, 8.044, 6.815], [7.11, 0.047, 7.917], [10.095, 4.231, 9.816], [0.976, 4.73, 7.426], [4.148, 6.575, 6.406], [4.322, 7.961, 4.218], [3.072, 1.488, 1.066], [8.32, 8.073, 9.819], [1.937, 6.929, 3.1], [3.236, 9.098, 1.503], [4.599, 4.458, 0.588], [5.872, 5.339, 8.333], [3.009, 10.306, 7.043], [5.982, 6.999, 10.139], [7.719, 0.222, 0.435], [10.145, 0.005, 4.969], [1.429, 9.191, 9.981], [0.591, 7.088, 8.733], [4.721, 1.562, 8.336], [1.48, 7.777, 6.308], [9.702, 2.773, 7.384], [4.684, 1.703, 5.277], [5.013, 0.118, 2.899], [3.327, 4.493, 8.637], [8.491, 0.838, 2.868], [6.959, 8.12, 2.082], [8.718, 5.181, 2.698], [8.741, 2.111, 9.569], [5.326, 9.62, 5.841], [7.704, 1.364, 5.736]]}}, "structure_relaxed_by_dft": {"cubic_cell_side_angstrom": 10.309, "positions_angstrom": {"Al": [[5.333, 7.799, 5.789], [9.203, 9.624, 3.461], [7.992, 3.002, 6.333], [1.942, 2.87, 2.13], [9.12, 4.691, 0.974], [8.282, 7.579, 5.047], [1.195, 0.919, 4.412], [0.188, 1.706, 8.862], [0.462, 3.541, 6.057], [6.988, 8.898, 0.495], [4.803, 1.732, 2.059], [4.404, 5.147, 7.402], [8.957, 1.333, 1.134], [5.939, 5.204, 10.129], [8.617, 3.84, 8.771], [3.739, 9.269, 3.186]], "Hf": [[1.698, 9.023, 7.912], [7.346, 6.861, 8.404], [6.826, 1.455, 9.288], [10.182, 7.961, 0.227], [5.97, 6.698, 3.035], [4.061, 7.919, 0.121], [4.992, 3.654, 4.403], [2.7, 6.657, 4.913], [1.595, 0.036, 1.448], [3.309, 2.01, 6.77], [6.3, 0.537, 4.478], [3.078, 5.334, 1.927], [1.486, 5.137, 9.359], [0.055, 6.001, 3.43], [4.979, 9.734, 7.848], [7.935, 3.47, 3.435], [3.685, 2.786, 9.858], [8.75, 10.139, 6.584], [10.293, 6.358, 6.778]], "O": [[1.62, 2.227, 5.576], [6.039, 7.949, 7.447], [4.039, 3.892, 6.239], [2.168, 3.817, 0.568], [7.177, 3.047, 7.949], [7.785, 9.342, 4.793], [3.943, 5.373, 3.9], [10.176, 9.288, 1.81], [9.336, 3.385, 4.976], [9.45, 7.869, 3.706], [9.146, 6.029, 5.189], [2.565, 6.469, 0.201], [2.002, 2.153, 8.554], [5.479, 9.474, 9.901], [7.671, 4.853, 10.176], [3.673, 3.034, 2.817], [3.542, 8.345, 8.498], [6.626, 6.962, 4.942], [0.053, 0.084, 7.876], [0.334, 1.207, 0.324], [4.443, 6.84, 1.815], [0.949, 1.619, 2.81], [1.307, 4.43, 2.727], [5.483, 2.066, 0.434], [10.222, 6.216, 1.09], [8.653, 5.439, 7.786], [1.167, 5.339, 5.164], [2.279, 10.045, 3.68], [6.183, 2.262, 3.219], [6.817, 3.828, 5.276], [8.798, 3.035, 1.638], [6.267, 4.739, 2.943], [8.758, 8.016, 6.819], [7.105, 0.043, 7.892], [10.079, 4.202, 9.798], [0.968, 4.71, 7.419], [4.136, 6.573, 6.393], [4.337, 7.945, 4.189], [3.056, 1.495, 1.075], [8.315, 8.063, 9.805], [1.922, 6.923, 3.081], [3.245, 9.088, 1.501], [4.587, 4.457, 0.577], [5.864, 5.34, 8.324], [3.007, 10.296, 7.027], [5.987, 7.004, 10.132], [7.707, 0.217, 0.43], [10.131, 10.304, 4.963], [1.436, 9.184, 9.969], [0.596, 7.083, 8.718], [4.714, 1.56, 8.318], [1.479, 7.774, 6.293], [9.679, 2.758, 7.373], [4.686, 1.703, 5.264], [5.01, 0.132, 2.888], [3.316, 4.487, 8.622], [8.452, 0.8, 2.866], [6.937, 8.137, 2.091], [8.682, 5.205, 2.672], [8.722, 2.101, 9.564], [5.319, 9.6, 5.812], [7.697, 1.367, 5.721]]}}, "run_times": ["melt and quench on the learned potential PET-MAD-S 1.6, 4 runs (97 to 100 atoms): 4,028 to 4,944 s each on 4 vCPUs (AMD EPYC, Intel Xeon).", "r²SCAN+rVV10 relaxation in VASP, 6 runs (97 to 100 atoms): 232 to 399 s each on 16 vCPUs (AMD EPYC, Intel Xeon).", "r²SCAN response to a field in VASP, 4 runs (97 to 100 atoms): 766 to 1,595 s each on 16 vCPUs (AMD EPYC, Intel Xeon).", "r²SCAN+rVV10 force constants in VASP, 4 runs (97 to 100 atoms): 550 to 874 s each on 16 vCPUs (AMD EPYC, Intel Xeon).", "r²SCAN+rVV10 elastic constants in VASP, 6 runs (97 to 100 atoms): 650 to 1,843 s each on 16 vCPUs (AMD EPYC, Intel Xeon).", "HSE06 levels in VASP, 4 runs (97 to 100 atoms): 132 to 432 s each on 16 vCPUs (AMD EPYC, Intel Xeon).", "r²SCAN optical spectrum in VASP, 4 runs (97 to 100 atoms): 400 to 809 s each on 16 vCPUs (AMD EPYC, Intel Xeon).", "melt and quench on the learned potential PET-MAD-S 1.6 (with VASP's single points, to correct its pressure), 2 runs (97 to 100 atoms): 3,298 to 6,639 s each on 4 vCPUs (AMD EPYC, Intel Xeon)."]}